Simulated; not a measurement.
{"formula": "CaAgGaF6", "space_group": "P-31c", "property": "infrared spectrum", "method": {"name": "r²SCAN, from the harmonic vibrations at Γ and the Born charges", "program": "dft", "known_error": "In our tests of r²SCAN on 200 measured infrared and Raman lines of 41 crystals, half of the frequencies were within 1.6% and nine in ten within 7%, soft ones worst, but no intensity was compared with a measurement."}, "notes": ["By symmetry, the optical modes are 3A1g + 8Eg, seen in Raman spectra alone; 5A2u + 9Eu, seen in infrared spectra alone; and 4A1u + 5A2g, seen in neither.", "Only a few kinds of bond are examined in naming a mode's motion, so it may also stretch others.", "The lines are at their harmonic, transverse frequencies. Stability away from Γ wasn't calculated. Intensities are areas, averaged over directions and for a mole of the formula as it's written. A relative one has the largest as 100, and is null where symmetry forbids the line. Brackets give the direction of the field that is absorbed. Only the main shares of the kinetic energy are given.", "The remaining notes are on the crystal's structure and ground state.", "r²SCAN puts Cu's and Ag's filled d levels too high, so such a compound's gap is typically 1 to 2 eV too narrow, and can close."], "caution": "Some of these results are doubtful; see the notes after them.", "structure": {"cell": {"a": 5.67, "c": 9.343}, "sites": [["Ag", "2b", 0, 0, 0], ["Ca", "2c", "1/3", "2/3", 0.25], ["Ga", "2d", "2/3", "1/3", 0.25], ["F", "12i", 0.048, 0.3937, 0.6379]], "relaxed_in": "r²SCAN", "starting_structure": "a calculated one from the Alexandria database"}, "values": {"infrared_active_lines": 14, "strongest_line_cm-1": 368, "its_intensity_km_per_mol": 375, "total_intensity_km_per_mol": 2083, "highest_polar_longitudinal_frequency_cm-1": 540, "lines": [{"frequency_cm-1": 27, "symmetry": "A2u (∥ c)", "relative_intensity": 13, "raman_active": false, "kinetic_energy": "F 50%, Ag 34%"}, {"frequency_cm-1": 54, "symmetry": "Eg", "relative_intensity": null, "raman_active": true, "kinetic_energy": "F 51%, Ga 30%, Ca 19%", "motion": "shifts GaF₆ groups"}, {"frequency_cm-1": 72, "symmetry": "A2g", "relative_intensity": null, "raman_active": false, "kinetic_energy": "Ca 67%, F 33%"}, {"frequency_cm-1": 73, "symmetry": "Eu (⊥ c)", "relative_intensity": 1, "raman_active": false, "kinetic_energy": "Ag 74%, F 26%"}, {"frequency_cm-1": 83, "symmetry": "A1u", "relative_intensity": null, "raman_active": false, "kinetic_energy": "Ag 99%"}, {"frequency_cm-1": 85, "symmetry": "A2g", "relative_intensity": null, "raman_active": false, "kinetic_energy": "F 49%, Ga 46%", "motion": "shifts GaF₆ groups"}, {"frequency_cm-1": 101, "symmetry": "Eu (⊥ c)", "relative_intensity": 10, "raman_active": false, "kinetic_energy": "Ag 48%, F 46%"}, {"frequency_cm-1": 106, "symmetry": "A2u (∥ c)", "relative_intensity": 0, "raman_active": false, "kinetic_energy": "Ca 53%, Ag 29%, F 17%"}, {"frequency_cm-1": 109, "symmetry": "Eu (⊥ c)", "relative_intensity": 5, "raman_active": false, "kinetic_energy": "F 44%, Ag 44%"}, {"frequency_cm-1": 133, "symmetry": "Eg", "relative_intensity": null, "raman_active": true, "kinetic_energy": "F 97%", "motion": "turns GaF₆ groups"}, {"frequency_cm-1": 191, "symmetry": "A2u (∥ c)", "relative_intensity": 1, "raman_active": false, "kinetic_energy": "F 55%, Ga 30%"}, {"frequency_cm-1": 202, "symmetry": "A1u", "relative_intensity": null, "raman_active": false, "kinetic_energy": "F 100%", "motion": "bends GaF₆ groups"}, {"frequency_cm-1": 204, "symmetry": "A2g", "relative_intensity": null, "raman_active": false, "kinetic_energy": "F 74%, Ga 24%", "motion": "turns GaF₆ groups"}, {"frequency_cm-1": 209, "symmetry": "Eu (⊥ c)", "relative_intensity": 30, "raman_active": false, "kinetic_energy": "F 87%", "motion": "bends GaF₆ groups"}, {"frequency_cm-1": 225, "symmetry": "Eg", "relative_intensity": null, "raman_active": true, "kinetic_energy": "F 90%", "motion": "bends GaF₆ groups"}, {"frequency_cm-1": 229, "symmetry": "A1g", "relative_intensity": null, "raman_active": true, "kinetic_energy": "F 100%", "motion": "bends GaF₆ groups"}, {"frequency_cm-1": 261, "symmetry": "Eg", "relative_intensity": null, "raman_active": true, "kinetic_energy": "F 62%, Ca 34%"}, {"frequency_cm-1": 270, "symmetry": "Eu (⊥ c)", "relative_intensity": 23, "raman_active": false, "kinetic_energy": "Ca 45%, F 34%, Ga 20%"}, {"frequency_cm-1": 286, "symmetry": "Eg", "relative_intensity": null, "raman_active": true, "kinetic_energy": "F 52%, Ga 36%", "motion": "bends GaF₆ groups"}, {"frequency_cm-1": 288, "symmetry": "Eu (⊥ c)", "relative_intensity": 50, "raman_active": false, "kinetic_energy": "F 77%, Ga 22%", "motion": "bends GaF₆ groups"}, {"frequency_cm-1": 327, "symmetry": "A2u (∥ c)", "relative_intensity": 74, "raman_active": false, "kinetic_energy": "F 66%, Ca 19%", "motion": "bends GaF₆ groups"}, {"frequency_cm-1": 340, "symmetry": "Eg", "relative_intensity": null, "raman_active": true, "kinetic_energy": "F 87%", "motion": "stretches Ga–F antisymmetrically"}, {"frequency_cm-1": 347, "symmetry": "Eu (⊥ c)", "relative_intensity": 89, "raman_active": false, "kinetic_energy": "F 83%, Ca 16%"}, {"frequency_cm-1": 364, "symmetry": "Eg", "relative_intensity": null, "raman_active": true, "kinetic_energy": "F 85%"}, {"frequency_cm-1": 365, "symmetry": "A1g", "relative_intensity": null, "raman_active": true, "kinetic_energy": "F 100%", "motion": "bends GaF₆ groups"}, {"frequency_cm-1": 368, "symmetry": "Eu (⊥ c)", "relative_intensity": 100, "raman_active": false, "kinetic_energy": "F 89%", "motion": "stretches Ga–F antisymmetrically"}, {"frequency_cm-1": 369, "symmetry": "A2g", "relative_intensity": null, "raman_active": false, "kinetic_energy": "F 79%, Ca 20%", "motion": "bends GaF₆ groups"}, {"frequency_cm-1": 370, "symmetry": "A1u", "relative_intensity": null, "raman_active": false, "kinetic_energy": "F 100%", "motion": "bends GaF₆ groups"}, {"frequency_cm-1": 443, "symmetry": "A2u (∥ c)", "relative_intensity": 64, "raman_active": false, "kinetic_energy": "F 77%, Ga 23%", "motion": "stretches Ga–F antisymmetrically"}, {"frequency_cm-1": 470, "symmetry": "Eg", "relative_intensity": null, "raman_active": true, "kinetic_energy": "F 76%, Ga 23%", "motion": "stretches Ga–F antisymmetrically"}, {"frequency_cm-1": 477, "symmetry": "Eu (⊥ c)", "relative_intensity": 95, "raman_active": false, "kinetic_energy": "F 78%, Ga 21%", "motion": "stretches Ga–F antisymmetrically"}, {"frequency_cm-1": 514, "symmetry": "A2g", "relative_intensity": null, "raman_active": false, "kinetic_energy": "F 67%, Ga 28%", "motion": "stretches Ga–F antisymmetrically"}, {"frequency_cm-1": 519, "symmetry": "A1u", "relative_intensity": null, "raman_active": false, "kinetic_energy": "F 100%", "motion": "stretches Ga–F symmetrically"}, {"frequency_cm-1": 521, "symmetry": "A1g", "relative_intensity": null, "raman_active": true, "kinetic_energy": "F 100%", "motion": "stretches Ga–F symmetrically"}]}, "ground_state": {"method": "r²SCAN", "program": "dft", "energy_above_hull_meV_per_atom": 54, "magnetic_order": "none"}, "notes_on_the_results": {"notes": ["The second strongest line, at 477 cm⁻¹, is 95% as strong as the strongest, so a small error could make them change places.", "The Born charges, as means over directions and each element's atoms, are 1.36 for Ag, 2.35 for Ca, 3.00 for Ga and −1.12 for F. A line's dipole needn't follow from the mean Born charges, since their principal values run from −1.47 to −0.71 for F.", "The polar mode at 27 cm⁻¹ is so soft that a small error in the forces would move it far."]}, "run_times": {"this_property": ["r²SCAN DFPT Γ-point phonons, permittivity and Born charges with their ground state (18 atoms, 48 k-points, further k-points of its own for the field's response): 35 s on 16 vCPUs (AMD EPYC)."]}}